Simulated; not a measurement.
{"formula": "TiFeSi", "space_group": "Amm2", "property": "electric field gradients and quadrupole couplings", "method": {"name": "r²SCAN", "program": "dft", "known_error": "In our tests on 74 crystals, none a known magnet or with a U, 83 quadrupole couplings lay typically 10% from the measured ones, but small ones can be far off, and in four salts with nearly degenerate d orbitals Fe's Mössbauer splittings were mostly 1.6 to 3 times too large."}, "notes": ["The gradients are for atoms at rest. Vzz is the tensor's principal value of largest size. A coupling is the size of eQVzz/h, for the isotope's tabulated quadrupole moment Q (Stone, IAEA, INDC(NDS)-0833, 2021). A site's number counts its element's sites in the structure's order.", "The gradients are those of the magnetic state, whose order, uneven filling of the orbitals or slight distortion can give a site a gradient or an asymmetry that the structure's symmetry forbids. Where it makes a site's atoms differ, the largest is given. An NQR line leaves out the hyperfine field of that order, which would split it.", "The remaining notes are on the crystal's structure and ground state.", "A non-collinear magnetic order, of which none was calculated, may be lower.", "r²SCAN can give a metal moments that are too large, or that the real one lacks, and can choose the wrong order."], "caution": "Some of these results are doubtful; see the notes after them.", "values": {"sites": {"Ti1": {"Vzz_1e21_V_per_m2": 0.79, "asymmetry": 0.51, "Vzz_axis": "along b", "isotope": "49Ti", "quadrupole_coupling_size_MHz": 4.74, "highest_NQR_line_MHz": 0.988}, "Ti2": {"Vzz_1e21_V_per_m2": 0.56, "asymmetry": 0.39, "Vzz_axis": "at 42° to its shortest bond (to Si)", "isotope": "49Ti", "quadrupole_coupling_size_MHz": 3.35, "highest_NQR_line_MHz": 0.707}, "Fe1": {"Vzz_1e21_V_per_m2": 1.48, "asymmetry": 0.75}, "Fe2": {"Vzz_1e21_V_per_m2": -1.67, "asymmetry": 0.99}, "Si1": {"Vzz_1e21_V_per_m2": -0.44, "asymmetry": 0.32}, "Si2": {"Vzz_1e21_V_per_m2": 1.47, "asymmetry": 0.11}}}, "structure": {"cell": {"a": 3.334, "b": 11.167, "c": 6.374}, "sites": [["Ti", "2a", 0, 0, 0], ["Ti", "4d", 0, 0.2038, 0.3875], ["Fe", "2b", 0.5, 0, 0.3347], ["Fe", "4e", 0.5, 0.1276, 0.7146], ["Si", "2a", 0, 0, 0.5903], ["Si", "4e", 0.5, 0.1663, 0.0894]], "relaxed_in": "r²SCAN", "starting_structure": "a measured one from the Crystallography Open Database"}, "ground_state": {"method": "r²SCAN", "program": "dft", "energy_above_hull_meV_per_atom": 0, "magnetic_order": "antiferromagnetic"}, "notes_on_the_results": {"notes": ["At Fe1, Fe2, Si1 and Si2, a coarser mesh of k-points may change the gradient by up to a quarter, or by 0.04 × 10²¹ V/m² where it is small.", "Where the asymmetry is near 1, Vzz's sign and axis say little.", "The remaining notes are on the crystal's structure and ground state.", "The crystal's structure is within 0.1 Å of space group P-62m.", "The crystal's relaxation began in space group Ima2 with 18 atoms in the primitive cell, and ended within 0.03 Å of the higher symmetry of space group Amm2.", "Learned potentials relaxed some other structures of this formula and put them higher, and DFT didn't calculate them, so one may still be lower."]}, "run_times": {"this_property": ["r²SCAN single point with electric field gradients, 2 runs (36 atoms, spin-polarised): 2.3 min (120 k-points) and 4.8 min (216 k-points) on 16 vCPUs (AMD EPYC)."]}}